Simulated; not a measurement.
{"formula": "KNaPuSe3", "space_group": "P2_1/m", "property": "electric field gradients and quadrupole couplings", "method": {"name": "r²SCAN+rVV10", "program": "dft", "known_error": "In our tests on 74 crystals, none a known magnet or with a U, 83 quadrupole couplings lay typically 10% from the measured ones, but small ones can be far off, and in four salts with nearly degenerate d orbitals Fe's Mössbauer splittings were mostly 1.6 to 3 times too large."}, "notes": ["The gradients are for atoms at rest. Vzz is the tensor's principal value of largest size. A coupling is the size of eQVzz/h, for the isotope's tabulated quadrupole moment Q (Stone, IAEA, INDC(NDS)-0833, 2021). A site's number counts its element's sites in the structure's order.", "Spin–orbit coupling is left out, which can move the gradients at and beside Pu. In our tests it moved some heavy elements' by next to nothing, and Bi's in Bi₂Se₃ by over half.", "The gradients are those of the magnetic state, whose order, uneven filling of the orbitals or slight distortion can give a site a gradient or an asymmetry that the structure's symmetry forbids. Where it makes a site's atoms differ, the largest is given. An NQR line leaves out the hyperfine field of that order, which would split it.", "The remaining notes are on the crystal's structure and ground state.", "A partly filled 5f shell has several states in r²SCAN, and a calculation can end in one that is up to 0.1 eV per atom above the lowest, with another gap and another ranking of the magnetic orders.", "r²SCAN puts the filled 5f levels of plutonium too high and the empty ones too low, so the real gap may be much wider than r²SCAN's.", "r²SCAN+rVV10 can choose the wrong magnetic order, or give one to a crystal that really has none."], "caution": "Some of these results are doubtful; see the notes after them.", "values": {"sites": {"K": {"Vzz_1e21_V_per_m2": -1.42, "asymmetry": 0.29, "isotope": "39K", "quadrupole_coupling_size_MHz": 2.07, "highest_NQR_line_MHz": 1.05}, "Na": {"Vzz_1e21_V_per_m2": -0.104, "asymmetry": 0.84, "Vzz_axis": "along b", "isotope": "23Na", "quadrupole_coupling_size_MHz": 0.262, "highest_NQR_line_MHz": 0.146}, "Pu": {"Vzz_1e21_V_per_m2": null}, "Se1": {"Vzz_1e21_V_per_m2": -4.94, "asymmetry": 0.61}, "Se2": {"Vzz_1e21_V_per_m2": 3.66, "asymmetry": 0.35}, "Se3": {"Vzz_1e21_V_per_m2": -1.64, "asymmetry": 0.84}}}, "structure": {"cell": {"a": 7.684, "b": 4.28, "c": 10.25, "beta": 92.01}, "sites": [["K", "2e", 0.0796, 0.25, 0.1618], ["Na", "2e", 0.7632, 0.25, 0.5067], ["Pu", "2e", 0.4162, 0.25, 0.8144], ["Se", "2e", 0.1181, 0.25, 0.667], ["Se", "2e", 0.4405, 0.25, 0.3264], ["Se", "2e", 0.6944, 0.25, 0.0151]], "relaxed_in": "r²SCAN+rVV10", "starting_structure": "a calculated one from the Alexandria database"}, "ground_state": {"method": "r²SCAN+rVV10", "program": "dft", "energy_above_hull_meV_per_atom": 57, "magnetic_order": "ferromagnetic", "kind_of_order_is_decided_in_this_method": false}, "notes_on_the_results": {"notes": ["In 10²¹ V/m², Vzz comes out as +17.6 (asymmetry 0.19) at Pu. That isn't given as a value, since the f shell may be partly filled, and this calculation can't be relied on for which of its orbitals are filled.", "Where the asymmetry is near 1, Vzz's sign and axis say little.", "The remaining notes are on the crystal's structure and ground state.", "The ground state's moments on plutonium are the spins alone, without the orbital moments that spin–orbit coupling brings. The real moments on plutonium, and their order, may be quite different, or they may vanish.", "The magnetic order is undecided, since the lowest states are too close to rank with confidence.", "The magnetic order is in doubt, since the runs that ranked the orders may have filled the orbitals differently.", "An earlier run with moments ended about 11 meV per atom below the ground state that is given, in a state of the electrons that the final runs didn't find again. So the crystal's energy is probably too high by about that, and the differences between its magnetic orders are in doubt."]}, "run_times": {"this_property": ["r²SCAN+rVV10 single point with electric field gradients (12 atoms, 120 k-points, spin-polarised): 2.6 min on 16 vCPUs (Intel Xeon)."]}}